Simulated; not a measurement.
{"formula": "NH4Fe(SO4)2·2H2O", "space_group": "P1", "property": "magnetic ground state among collinear orders", "method": {"name": "r²SCAN+U+rVV10 (U = 2.5 eV on Fe)", "program": "dft", "known_error": "On oxides and halides with a U in our tests, it told rightly whether a magnet has a net moment or is an antiferromagnet in 158 of 184, missed measured ordered moments by 0.3 μB on average, and gave an order to 10 of 11 that really have none. Its competing phases and elements may have used any of our builds. Put on one zero, their energies agreed within 0.13 meV per atom in nine of ten, but about one magnetic run in fifty ended in another state."}, "notes": ["The moments are spins alone, and a site's is that within a sphere whose radius is about 0.4 of its atom's shortest bond.", "A label such as O1 counts that element's sites, in the structure's order.", "In our tests on oxides, the gap in r²SCAN with a U missed measured ones by 0.5 eV on average, and was about as often too wide as too narrow."], "caution": "Some of these results are doubtful; see the notes after them.", "values": {"magnetic_order": "ferromagnetic", "kind_of_order_is_decided_in_this_method": false, "net_moment_μB_per_formula_unit": 5.0, "magnetisation_T": 0.28, "site_moments_μB": {"Fe": 4.05, "O1": 0.03, "O2": 0.08, "O4": 0.08, "O7": 0.07, "O9": 0.08, "O10": 0.03}, "list_of_orders": [{"order": "spins opposed in all of the Fe–Fe pairs at 4.50 Å, none at 5.58 Å and all at 8.53 Å", "energy_meV_per_magnetic_atom": -0.3}, {"order": "spins opposed in all of the Fe–Fe pairs at 4.50 Å, none at 5.58 Å and none at 8.53 Å", "energy_meV_per_magnetic_atom": -0.3}, {"order": "spins opposed in all of the Fe–Fe pairs at 4.50 Å, all at 5.58 Å and all at 8.53 Å", "energy_meV_per_magnetic_atom": -0.3}, {"order": "spins opposed in all of the Fe–Fe pairs at 4.50 Å, all at 5.58 Å and none at 8.53 Å", "energy_meV_per_magnetic_atom": -0.3}, {"order": "parallel spins", "energy_meV_per_magnetic_atom": 0}]}, "structure": {"cell": {"a": 4.499, "b": 5.584, "c": 8.531, "alpha": 100.54, "beta": 97.92, "gamma": 97.21}, "sites": [["N", "1a", 0.0251, -0.0022, -0.0034], ["H", "1a", 0.0511, 0.6465, 0.6637], ["H", "1a", 0.1041, 0.1714, 0.0645], ["H", "1a", 0.2001, 0.8971, 0.0027], ["H", "1a", 0.3751, 0.6919, 0.6046], ["H", "1a", 0.6422, 0.3025, 0.3947], ["H", "1a", 0.8491, 0.9144, 0.0423], ["H", "1a", 0.9556, 0.0106, 0.8794], ["H", "1a", 0.9574, 0.3472, 0.328], ["Fe", "1a", 0.0098, 0.9972, 0.4948], ["S", "1a", 0.4038, 0.7022, 0.2594], ["S", "1a", 0.61, 0.2925, 0.7298], ["O", "1a", 0.1916, 0.7609, 0.6203], ["O", "1a", 0.2094, 0.895, 0.3061], ["O", "1a", 0.2277, 0.4554, 0.2374], ["O", "1a", 0.3652, 0.265, 0.5833], ["O", "1a", 0.5202, 0.7458, 0.1154], ["O", "1a", 0.4875, 0.2455, 0.8699], ["O", "1a", 0.6543, 0.726, 0.4011], ["O", "1a", 0.7848, 0.5389, 0.7507], ["O", "1a", 0.8079, 0.0983, 0.6833], ["O", "1a", 0.8185, 0.2294, 0.3687]], "relaxed_in": "r²SCAN+U+rVV10 (U = 2.5 eV on Fe)", "starting_structure": "a calculated one from the Materials Project"}, "ground_state": {"method": "r²SCAN+U+rVV10", "program": "dft", "energy_above_hull_meV_per_atom": 8}, "notes_on_the_results": {"notes": ["By their coarse meshes of k-points, the list's energies can be several meV off.", "The lowest orders that were compared lie within 1 meV per magnetic atom of each other, so in this method the crystal would order only below about 10 K, if at all, unless other pairs of spins couple more strongly.", "The magnetic order is undecided, since the lowest states are too close to rank with confidence. One of them has opposed spins and no net moment, and the values are for another.", "No state is clearly lower than this one, of those found from nine collinear starts. The list's distances and energies, per Fe, are from rougher runs with fewer k-points, on the structure relaxed from parallel spins. With the full k-points, and relaxed only where that promised a gain, the best other state lies 0.3 meV per Fe lower. That is so slight that parallel spins are shown by convention. The gap depends on the order: in r²SCAN+U+rVV10 and on the same k-points, another state, with opposed spins and no net moment, has a gap that is 0.06 eV wider. The list leaves out further states, from −0.2 up."]}}